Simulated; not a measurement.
{"film": "amorphous In–Ga oxide (In:Ga = 1:2)", "defect": "two H in an oxygen vacancy", "series": "Pairs of H in oxygen vacancies in amorphous In–Ga oxide (In:Ga = 1:2), from site to site", "method": "Plane-wave PAW DFT in our DFT code, at the one k-point (¼, ¼, ¼) and at the film's own fixed lattice. r²SCAN found the structures, with the middle of a smooth cutoff at 330 eV in the searches and then at 540 eV. HSE06, DD-PBE0 and HISS are single points at those structures, at 510 eV. DD-PBE0 has 1/ε∞ = 0.284 of exact exchange, by the film's calculated ε∞, and HISS is a double range-separated hybrid. An even number of electrons was relaxed without spin, and then tested for a lower magnetic state in r²SCAN, but in the hybrids only at saddles with a narrow gap. \"HSE06, relaxed\" is no single point, but has each structure converged again in HSE06. At each charge DFT relaxed starting structures about the site, and for a full shell that stayed there a learned potential proposed more. The lowest form at the site was taken, which needn't be the lowest in the cell. Where hops were searched, it then settled, step by step, into any lower minimum that it reaches with its electrons kept, either over less than 0.2 eV or, if that minimum is no hop away, by a way no higher than its lowest hop. Values are for the settled form unless they say otherwise. At charge 0 only forms with both H on metals were searched, and others may lie lower. At +2, which was searched less widely, the pair is H₂, or one H on metal with a hydroxyl near it. A formation energy has the Fermi level at the conduction edge, counts O from ½O₂ and H from ½H₂ at rest, and has Kumagai and Oba's correction for a charge's images. A level (q/q′) is the Fermi level at which those charges tie. Levels are counted from the same method's conduction edge in the perfect cell, with its atoms at rest, so a negative one is in the gap and a positive one in the band. That edge is at Γ, from a 2×2×2 mesh. Electrons that spread over more than a quarter of the atoms are the band's, and give no value. Atoms' shares and charges, lengths and harmonic wavenumbers are r²SCAN's. A free energy adds the ideal gas and three modes for each atom that comes or goes, and no other change in the film's vibrations or edges. To see whether the glass itself had relaxed, each full shell's form was undone, with any missing O put back in the best of up to 25 holes. A form one hop away wasn't, and may include such a gain. It's the end of one of the lowest few hops, and others may end lower. In, Ga and Zn count as bonded to O within 2.65, 2.35 and 2.5 Å, and to H within 2.45, 2.2 and 2.25. A bond to O is broken or made if it passes that by 0.15 Å on both sides. Coordinates are in Å from the O, the vacant site, the H or the middle of two H.", "film's_making": "The film is modelled by 8 cubic, periodic and stoichiometric cells of 180 atoms, with no surface and no hydrogen of their own. A learned potential cooled each from a melt, at 10 K/ps from 1,900 to 700 K, at no pressure. r²SCAN relaxed the cells to zero pressure, though a cube keeps a shear stress of about 1 GPa, and aged them: it put a vacancy (neutral, and +2) or a proton at each O, or a hydride beside each metal atom, relaxed, undid that and relaxed again, and kept any form that was over 0.04 eV lower with no O–O or metal–metal bond. A wider search can still find lower ones. A sputtered or ALD film isn't made so, and its structure may differ.", "known_errors": "At 34 sites r²SCAN's search was repeated with twice the effort and another seed. Of their 60 forms, 49 kept their energy within 0.05 eV. Seven came out lower, by up to 0.4 eV (about 30% of r²SCAN's gap), and four higher, by up to 0.75. Forms in five compositions were relaxed again in cells eight times as large, in r²SCAN at the lower cutoff and with no new search. Some bare vacancies then gave their electrons to the band, and fell by 0.4 to 1.5 eV (30% of r²SCAN's gap or more), so the small cell can hold forms that a film wouldn't. They were all three neutral ones whose filled level lay within 0.3 eV of the conduction edge, three of 13 from there to 0.7, and seven of nine at +1 within 0.6, but none of 13 deeper forms. With electrons kept at the defect, 39 levels moved by 0.05 eV (root mean square; 4% of that gap), and 81 formation energies by 0.06, but 20 others, in which more than five atoms move over 0.5 Å, by 0.18 (15%). At the same structures, 16 r²SCAN levels differed in VASP by 0.04 eV, and 40 formation energies by 0.07 (root mean squares; 3 and 5% of the gap). From each method's conduction edge, 29 levels lay on average 0.57 eV higher in r²SCAN than in the RPA with G₀W₀'s edge, and 0.40 higher in HSE06 (19 and 14% of G₀W₀'s gap). DD-PBE0's and HISS's differed from the RPA's by 2 and 5% of it (root mean squares), though their gaps are 17% wider.", "lab_check": "We found no measured thermodynamic level or formation energy of this defect in an amorphous film, so those and their trends with composition are unchecked. HSE06's gap of amorphous InGaZnO₄ is 21% under measured ones, and DD-PBE0's and HISS's are 8 to 9% over.", "cell": {"atoms": "In24 Ga48 O108", "side_Å": 13.18, "film's_density_g/cm³": 5.82}, "site": "cell 8, site 95 (In2Ga), an O that was chosen at random, apart from its cell's others", "that_O_in_the_perfect_film": {"its_metals_(and_how_many_O_each_has)": "Ga at 1.82 Å (5 O), In at 2.10 Å (5 O), In at 2.21 Å (5 O)", "Bader_charge_e": -1.3, "electron's_potential_energy_over_the_mean_at_O_eV": 0.07, "atoms_within_3.5_Å_xyz": "O 0.00 0.00 0.00; Ga -0.27 0.77 -1.63; In -1.78 -0.38 1.05; In 1.77 -1.26 0.37; O -0.50 -1.14 -2.50; O 2.35 -0.90 -1.63; O -1.89 -2.34 0.19; O -0.49 2.82 -0.98; O 2.62 0.25 1.54; O 0.76 -2.32 1.84; Ga 1.99 2.00 1.28; O 2.22 2.15 -0.50; O -1.13 -0.30 3.02; O -2.20 1.70 1.68; O 1.04 1.34 -2.80; Ga -1.69 -2.30 -1.63; O -3.38 0.28 -0.11; O -1.80 1.35 -2.62; O 0.51 2.85 1.95"}, "cell's_gap_eV": {"r²SCAN": 1.74, "HSE06": 2.8, "DD-PBE0": 3.84, "HISS": 3.78, "HSE06, relaxed": 2.84}, "calculated_static_permittivity_in_the_correction": 12.8, "charges": [{"charge": "+2", "starting_structures": "31, of which 3 went to another place or bonding", "hydrogen_is": "one H on metal and a hydroxyl", "hydrogen": [{"nearest_O_Å": 2.752, "its_metals": "Ga at 1.55 Å (4 O)", "other_H_Å": 2.129, "Bader_charge_e": -0.4}, {"nearest_O_Å": 0.971, "next_O_Å": 2.1, "between_those_O_Å": 2.55, "nearest_O's_metals": "Ga at 2.03 Å (5 O), Ga at 2.03 Å (5 O), In at 2.15 Å (6 O)", "other_H_Å": 2.129, "Bader_charge_e": 0.59}], "from_the_chosen_site_Å": 1.34, "film's_change": {"furthest_move": "In by 1.32 Å", "move_over_0.5_Å": "4 In and 1 O", "bonds_broken": "3 In–O and 1 Ga–O", "bonds_made": "3 In–O and 1 Ga–O"}, "atoms_within_3.5_Å_xyz": "H 0.64 -0.46 -0.72; H -0.64 0.46 0.72; O -1.23 1.10 1.14; Ga 0.56 0.09 -2.17; O -0.24 -1.02 2.15; O -2.41 -0.34 -0.57; In -1.94 -1.69 0.96; O 0.41 2.22 -1.57; O 1.41 1.99 1.36; In -0.26 2.86 0.38; Ga 2.90 1.14 0.67; O -0.93 -3.09 -0.31; Ga -2.97 1.31 0.13; Ga -1.23 0.36 3.03; O -0.97 0.68 -3.14", "H's_wavenumbers_cm⁻¹": [3634, 1901, 1051, 753, 722, 606], "formation_energy_eV": {"r²SCAN": 2.73, "HSE06": 2.9, "DD-PBE0": 3.76, "HISS": 3.74, "HSE06, relaxed": 2.99}, "of_which_the_images'_correction_in_r²SCAN_eV": 0.39, "to_add_for_a_free_energy_eV": {"for its H, against 0.05 bar of H₂": {"100 °C": 0.77}, "note": "Those two gases can't be in equilibrium together. In H₂, water sets a far lower potential for O, which wasn't calculated."}}, {"charge": "+1", "starting_structures": "2, of which 2 gave electrons to the conduction band", "no_form": "r²SCAN found none here, and the hybrids weren't tried."}, {"charge": "0", "starting_structures": "39", "hydrogen_is": "two H on metals", "hydrogen": [{"nearest_O_Å": 2.72, "its_metals": "Ga at 1.53 Å (4 O)", "other_H_Å": 2.558, "Bader_charge_e": -0.36}, {"nearest_O_Å": 2.539, "its_metals": "Ga at 1.58 Å (4 O)", "other_H_Å": 2.558, "Bader_charge_e": -0.43}], "from_the_chosen_site_Å": 0.93, "film's_change": {"furthest_move": "In by 1.26 Å", "move_over_0.5_Å": "4 In, 5 O and 1 Ga", "bonds_broken": "2 In–O and 1 Ga–O", "bonds_made": "3 In–O and 1 Ga–O"}, "atoms_within_3.5_Å_xyz": "H -0.66 -0.11 -1.09; H 0.66 0.11 1.09; Ga 1.47 1.31 0.47; Ga -0.68 0.62 -2.44; O -1.57 -0.64 2.04; O 1.75 1.76 -1.30; Ga -0.12 -1.71 2.26; O 0.71 -2.62 0.82; In 2.02 -2.00 -0.66; O 2.94 -0.28 0.04; O 0.29 2.75 1.08; O -2.56 1.55 0.88; In -3.07 -1.05 0.59; O -0.83 2.64 -1.85; O -2.13 -2.57 -0.63; O 2.01 -1.22 -2.57", "H's_wavenumbers_cm⁻¹": [2000, 1800, 816, 716, 599, 504], "formation_energy_eV": {"r²SCAN": 4.05, "HSE06": 3.92, "DD-PBE0": 3.92, "HISS": 4.12, "HSE06, relaxed": 3.92}, "to_add_for_a_free_energy_eV": {"note": "Those two gases can't be in equilibrium together. In H₂, water sets a far lower potential for O, which wasn't calculated."}}], "level_(+2/0)_from_the_conduction_edge_eV": {"r²SCAN": 0.66, "HSE06": 0.51, "DD-PBE0": 0.08, "HISS": 0.19, "HSE06, relaxed": 0.47}, "stable_charge_at_the_conduction_edge,_before_any_hop": {"r²SCAN": "+2", "HSE06": "+2", "DD-PBE0": "+2", "HISS": "+2", "HSE06, relaxed": "+2"}, "those_methods_agree_on_it": true, "formation_energy_of_this_site's_vacancy_with_no_H,_before_any_settling_elsewhere,_by_charge_eV": {"+2": {"r²SCAN": 3.9, "HSE06": 4.04, "DD-PBE0": 4.94, "HISS": 5.02, "HSE06, relaxed": 4.12}, "0": {"r²SCAN": 3.7, "HSE06": 3.4, "DD-PBE0": 3.44, "HISS": 3.7, "HSE06, relaxed": 3.4}}, "energy_of_filling_it_from_H₂,_for_each_H,_with_electrons_at_the_conduction_edge_eV": {"from charge 0 to 0": {"r²SCAN": 0.17, "HSE06": 0.26, "DD-PBE0": 0.24, "HISS": 0.21, "HSE06, relaxed": 0.26}, "from charge +2 to 0": {"r²SCAN": 0.07, "HSE06": -0.06, "DD-PBE0": -0.51, "HISS": -0.45, "HSE06, relaxed": -0.1}}, "note_on_the_runs": "A run of rough relaxations has up to four, with the time of all and the steps of the longest.", "run_times": ["rough r²SCAN relaxations of a search, in our DFT code, 27 runs (180 to 181 atoms): 70 to 504 s each on 8 vCPUs (AMD EPYC).", "relaxations with a learned potential, and not DFT, 2 runs (181 atoms): 8 to 9 s each on one shared H100.", "rough r²SCAN relaxations of a search, in our DFT code, 9 runs (180 to 181 atoms): 104 to 1,148 s each on 4 vCPUs (AMD EPYC, Intel Xeon).", "r²SCAN relaxation and single point, in our DFT code, 3 runs (180 to 181 atoms): 192 to 484 s each on 8 vCPUs (AMD EPYC, Intel Xeon).", "single points in HSE06, DD-PBE0, HISS, with the search for lower states, in our DFT code, 2 runs (181 atoms): 42 to 43 s each on one H100.", "HSE06 relaxation and single point, in our DFT code, 2 runs (181 atoms): 25 to 32 s each on one H100.", "r²SCAN force constants by finite differences, in our DFT code, 3 runs (180 to 181 atoms): 354 to 1,215 s each on 8 vCPUs (Intel Xeon).", "the molecule O₂ in each method, in our DFT code (2 atoms): 44 s on one H200.", "the molecule H₂ in each method, in our DFT code (2 atoms): 43 s on one H200.", "single points in HSE06, DD-PBE0, HISS, with the search for lower states, in our DFT code (180 atoms): 38 s on one H200.", "HSE06 relaxation and single point, in our DFT code (180 atoms): 19 s on one H200.", "single points in r²SCAN, HSE06, DD-PBE0, HISS, with the search for lower states, in our DFT code (180 atoms): 131 s on one H200.", "single points in HSE06, with the search for lower states, in our DFT code (180 atoms): 2,797 s on 32 vCPUs (Intel Xeon)."]}